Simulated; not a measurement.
{"formula": "Zr3SiO8", "space_group": "I-42m", "property": "point defect", "of": {"defect": "P on Si's site"}, "method": {"name": "r²SCAN supercell at one k-point, searched from several starting structures in PBEsol, corrected for its size, and set against HSE06's band edges", "program": "VASP 6.6.1, with our DFT code for the band edges and the permittivity, and pydefect 0.10.1 for the correction", "known_error": "Twenty donors' levels were 0.15 eV from measured ones on average, but the seven deeper than 0.1 eV were 0.4 off and the worst 1.4; formation energies were 0.5 eV off for Schottky and Frenkel pairs, nearly all in halides, and a like calculation of neutral oxygen vacancies was 0.8 eV off."}, "notes": ["Charges from +1 to −1 were calculated, in a supercell of 96 atoms whose images lie 9.9 Å apart. There, at one mean-value k-point, away from Γ, VASP relaxed eight defect structures with PBEsol, and then, with r²SCAN, the best at each charge that the defect held. A relaxation stops, often at its first step in the second functional, once it is predicted to gain under 4 meV more in the first or 8 meV in the second, and that gain is counted. One that runs out of steps may have up to 50 meV left. The size correction (after Kumagai and Oba) uses a static permittivity of 16 to 24 by axis.", "The remaining notes are on the crystal's structure and ground state.", "The gap in r²SCAN is typically 20 to 30% too narrow, by our tests."], "caution": "Some of these results are doubtful; see the notes after them.", "structure": {"cell": {"a": 4.966, "c": 10.455}, "sites": [["Zr", "2a", 0, 0, 0], ["Zr", "4d", 0, 0.5, 0.25], ["Si", "2b", 0, 0, 0.5], ["O", "8i", 0.1893, 0.1893, 0.1613], ["O", "8i", 0.201, 0.201, 0.4161]], "relaxed_in": "r²SCAN", "starting_structure": "a calculated one from the Open Quantum Materials Database"}, "values": {"host_band_gap_eV": 5.66, "stable_charges": [1, 0], "further_charges_may_be_stable": true, "transition_levels": [{"charges": "+1/0", "above_valence_band_eV": 4.84, "below_conduction_band_eV": 0.81, "kind": "electron localised at the defect"}], "formation_energy_with_fermi_level_at_valence_band_top_eV": {"+1": -3.68, "0": 1.16, "-1": 7.11}, "formation_energy_with_fermi_level_in_mid_gap_eV": -0.86, "growth_for_these_energies": {"favours_the_defect": "most", "chemical_potentials_from_elements_at_0_K_eV": {"P": 0.0, "Si": -2.23}, "in_equilibrium_with": ["the phases into which the crystal would decompose, in its place", "elemental P", "solid ZrO₂ from the Materials Project", "solid Zr₂O(PO₄)₂ from the Materials Project"]}, "unpaired_electrons": {"+1": 0, "0": 1}, "capture_of_a_carrier": {"charge_before": 0, "captures": "hole", "zero_phonon_line_eV": 4.84, "relaxation_energy_eV": 0.77, "mean_phonon_energy_meV": 80, "huang_rhys_factor": 9.6, "classical_barrier_to_nonradiative_capture_eV": 5.37, "emission_peak_if_radiative_eV": 4.07, "emission_width_at_300_K_eV": 0.61}}, "ground_state": {"method": "r²SCAN", "program": "our DFT code", "energy_above_hull_meV_per_atom": 47, "magnetic_order": "none"}, "notes_on_the_results": {"notes": ["Aligned by the mean electrostatic potential, HSE06's valence-band top lies 0.76 eV below r²SCAN's, and its conduction-band bottom 0.37 eV above r²SCAN's, whose gap is 4.53 eV with the supercell's settings. Unless it is said below, a deep level stays put while those edges move, so its depth changes by that edge's shift.", "At the level (+1/0) the electron is localised on a single Zr (one with 8 O neighbours). Its energy is taken from the orbital that it fills, in the distorted cell with that orbital empty, since r²SCAN would spread it out, and moves with the conduction-band bottom from r²SCAN to HSE06. It isn't known whether the defect can turn negative, since no starting structure put a second electron into the first one's distortion.", "At a charge of +1, it has 4 O at 1.56 Å, where Si had 4 O at 1.66 Å. At a charge of 0 the defect has the localised electron. 82% of its orbital is on one Zr. The Zr's 8 bonds to O, of 2.12 to 2.40 Å, lengthen by between 0.04 and 0.11 Å.", "At a charge of −1 it or the atoms near it can rearrange, but the best such structure that was found misses being stable by 0.30 eV where it comes nearest: it has 3 O at 1.63 to 1.67 Å, where Si had 4 O at 1.66 Å (of which 1 O is now 2.51 Å away).", "These energies put the crystal 47 meV per atom above its competing phases of other formulas, so it is taken as level with them, which narrows the chemical potentials' range or fixes them.", "At a charge of 0 the defect can capture a hole from the valence-band top, which frees 4.84 eV. The atoms then move, by 1.3 amu^½ Å in mass-weighted distance, and give 0.77 eV to phonons, so the emission peaks at 4.07 eV. Of that relaxation, 0.30 eV is the correction for the cell's size, mostly for the ions' polarisation beyond it. The motion and its forces are only those within the cell. By the forces that set off that motion, the phonons' mean energy is 80 meV, and so the Huang–Rhys factor is 9.6. That makes the band 0.59 eV wide at half its height in the cold, and 0.61 eV at 300 K. The two states' parabolas cross 5.4 eV up, which is the classical barrier to capture without light. Any error in HSE06's gap passes into these energies. Stiff modes rule the phonons' mean energy, so the Huang–Rhys factor is a lower bound. The hole is taken from its band's edge, though by this method it first traps itself in this crystal, by 0.48 eV, which would lower the zero-phonon line by as much. In our tests in GaN, this method's emission peaks were 0.15 to 0.9 eV too low.", "By this method an electron also traps itself in the perfect crystal, by 0.57 eV, so no more than the rest of its depth binds it to the defect.", "O₂ is taken as no richer than at 1000 K and 1 bar, and all else is at 0 K. With the Fermi level less than 3.68 eV above the valence-band top its energy is below zero, so it would form until it had pushed the Fermi level back.", "Only the nearest neighbours are listed, so longer bonds may be left out. HSE06 often makes so wide a gap too narrow, by a few tenths of an eV or, in the widest, by over 2 eV, so levels may lie further from one edge or both than is given, and one just inside the true gap may be missed. The edges' error also passes into the formation energies of charged states, and of those with a shallow or localised carrier."]}, "run_times": {"this_property": ["Our DFT code, r²SCAN single point (12 atoms, 75 k-points): 5 s on 4 vCPUs (Intel Xeon 6975P-C).", "Our DFT code, HSE06 single point with band energies (12 atoms, 75 k-points, bands at 4 k-points): 84 s on 16 vCPUs (AMD EPYC).", "Our DFT code, r²SCAN single point with band energies (12 atoms, 147 k-points, bands at 4 k-points): 6 s on 4 vCPUs (Intel Xeon 6975P-C).", "Our DFT code, r²SCAN DFPT Γ-point phonons, permittivity and Born charges with their ground state (12 atoms, 75 k-points, further k-points of its own for the field's response): 13 s on 16 vCPUs (AMD EPYC).", "pydefect, finite-size charge corrections, 12 runs: 2 to 5 s each on 4 vCPUs, summing to 35 s.", "Its runs, timed or not, include those on the perfect crystal, and any on an element, but not those behind its hull of competing phases."]}}